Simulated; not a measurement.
{"formula": "Al2O3", "space_group": "Cmc2_1", "property": "orbital make-up of the electronic states", "method": {"name": "r²SCAN, with Löwdin's projections of the states", "program": "our DFT code", "known_error": "In our tests on 61 crystals, our DFT code and VASP agreed within 0.05 eV on a centre and 1 point on a share nine times in ten, but another choice of orbitals often changes a share by 10 to 60% of itself, and typically moves a centre by 0.1 eV, or by 0.3 for an early metal's d and 0.7 for a metal's p."}, "notes": ["Our DFT code projects the states on free atoms' orbitals, made orthogonal by Löwdin's method, and our own script averages over energy, so counts and shares are approximate.", "A shell's centre is the mean energy of the middle 80% of its filled states, over all its element's atoms, and its marks are the means around their 10% and 90% points. Its count includes its share of the bonds, so a formally empty shell has one too.", "What a shell has below the lowest energy that is counted, as in the 2s bands of N, O and F, is left out, so its count can be short.", "Energies are from the valence-band top, and states are counted down to −12 eV. A shell may have gaps between its marks, so its centre is a mean and needn't be a level. Weight in a distant band can pull a mark far out, and the centre too.", "The shares of the highest filled and the lowest empty state are means over any states that are degenerate with them. Those within 0.3 eV can differ, since a flatter band nearby can outweigh that state.", "The remaining notes are on the crystal's structure and ground state.", "The gap in r²SCAN is typically 20 to 30% too narrow, by our tests."], "caution": "Some of these results are doubtful; see the notes after them.", "values": {"filled_shells": {"Al 3p": {"electrons_per_atom": 0.7, "centre_eV": -3.39, "lower_mark_eV": -5.5, "upper_mark_eV": -0.8}, "O 2p": {"electrons_per_atom": 5.2, "centre_eV": -2.62, "lower_mark_eV": -5.4, "upper_mark_eV": -0.3}}, "shares_within_0.3_eV_of_the_valence_band_top_percent": {"O 2p": 95, "Al 3p": 4, "the rest": 2}, "shares_within_0.3_eV_of_the_conduction_band_bottom_percent": {"Al 3p": 8, "O 2p": 2, "the rest": 90}, "shares_of_the_highest_filled_state_percent": {"O 2p": 95, "Al 3p": 3, "the rest": 2}, "shares_of_the_lowest_empty_state_percent": {"Al 3p": 1, "the rest": 99}}, "structure": {"cell": {"a": 9.671, "b": 5.511, "c": 4.93}, "sites": [["Al", "8b", 0.1681, 0.1606, 0], ["O", "4a", 0, 0.2188, 0.0574], ["O", "8b", 0.2211, 0.1198, 0.6559]], "relaxed_in": "r²SCAN", "starting_structure": "a calculated one from the Alexandria database"}, "ground_state": {"method": "r²SCAN", "program": "our DFT code", "energy_above_hull_meV_per_atom": 98, "magnetic_order": "none"}, "notes_on_the_results": {"notes": ["The rest of the states lies in shells that aren't named, such as most elements' outer s, or in no orbital, as between the atoms. At the conduction-band bottom it is so large that the named shells are a poor description.", "The remaining notes are on the crystal's structure and ground state.", "The crystal lies 98 meV per atom above another structure of this formula, a measured one (COD 2300448) in space group R-3c."]}, "run_times": {"this_property": ["Our DFT code, r²SCAN single point with density of states (10 atoms, 180 k-points, 1,584-point k-mesh for the density of states): 13 s on 16 vCPUs (AMD EPYC)."]}}